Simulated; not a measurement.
{"formula": "Na3OsO5", "space_group": "P3_121", "property": "electronic permittivity and Born charges", "method": {"name": "HSE06 perturbation theory, with the ions held, on the structure from r²SCAN, in its magnetic order", "program": "dft", "known_error": "In our tests of HSE06 on 15 magnetic insulators, beside four in which it gave no value or didn't finish, the electronic permittivity was typically 6% from the measured one, and no crystal's mean error was much over 10%, except in two compounds of Eu, whose values were 20 and 51% too high, but no tested crystal had a moment on a 4d or 5d metal."}, "notes": ["The indices and the reflectance, at normal incidence, hold well below the gap and above the vibrations, and the polarisability is by Clausius and Mossotti's relation. A single permittivity is a mean over directions, and the single index and the reflectance follow from the mean electronic permittivity. The principal indices are listed lowest first, and the birefringence is their spread.", "Tensors have x along a and y in the plane of a and b, and a Born tensor is that of the atom at its site's listed position, with a row for each direction of the field. An element's sites are numbered in the structure's order.", "The structure's stability wasn't tested in HSE06.", "The values leave out spin–orbit coupling.", "The remaining notes are on the crystal's structure and ground state.", "The magnetic orders were compared without spin–orbit coupling, which is strong on Os, and can change which is lowest.", "r²SCAN can choose the wrong magnetic order, or give one to a crystal that really has none."], "caution": "Some of these results are doubtful; see the notes after them.", "structure": {"cell": {"a": 5.514, "c": 13.358}, "sites": [["Na", "3a", 0.2721, 0, "1/3"], ["Na", "6c", 0.0964, 0.3843, 0.919], ["Os", "3b", 0.3903, 0, "5/6"], ["O", "3b", 0.7084, 0, "5/6"], ["O", "6c", 0.1622, 0.8395, 0.9403], ["O", "6c", 0.1712, 0.6601, 0.7688]], "relaxed_in": "r²SCAN", "starting_structure": "a calculated one from the Materials Project"}, "values": {"electronic_permittivity": 3.16, "refractive_index": 1.78, "principal_refractive_indices": [1.772, 1.782, 1.782], "birefringence": 0.011, "reflectance_below_the_gap": 0.079, "electronic_polarisability_Å3_per_formula_unit": 11.7, "electronic_permittivity_tensor": [[3.18, 0, 0], [0, 3.18, 0], [0, 0, 3.14]], "born_charges_e": [{"site": "Na1", "mean": 1.33, "tensor": [[1.39, 0, 0], [0, 1.29, 0.13], [0, -0.25, 1.3]]}, {"site": "Na2", "mean": 1.09, "tensor": [[1.06, 0.06, 0.08], [-0.19, 1.11, -0.14], [-0.02, -0.1, 1.1]]}, {"site": "Os", "mean": 4.16, "tensor": [[3.22, 0, 0], [0, 4.96, 0.32], [0, 0.72, 4.3]]}, {"site": "O1", "mean": -1.37, "tensor": [[-2.75, 0, 0], [0, -0.73, -0.1], [0, -0.15, -0.63]]}, {"site": "O2", "mean": -1.48, "tensor": [[-0.99, -0.27, 0.47], [-0.53, -1.36, 0.81], [0.74, 0.57, -2.11]]}, {"site": "O3", "mean": -1.66, "tensor": [[-0.98, -0.19, -0.07], [-0.33, -2.54, -0.76], [-0.25, -0.88, -1.48]]}]}, "ground_state": {"method": "r²SCAN", "program": "dft", "energy_above_hull_meV_per_atom": 0, "magnetic_order": "antiferromagnetic"}, "notes_on_the_results": {"notes": ["Where the gap without exact exchange is narrow or closed, as it is here, HSE06's electronic permittivity can be far off.", "The remaining notes are on the crystal's structure and ground state.", "Without a U, the gap in r²SCAN of a compound with moments on an open d shell can be several times too narrow."]}, "run_times": {"this_property": ["HSE06 single point (54 atoms, 16 k-points, spin-polarised): 3.1 min on 16 vCPUs (Intel Xeon).", "HSE06 DFPT permittivity and Born charges with their ground state (54 atoms, 16 k-points, further k-points of its own for the field's response, spin-polarised): 19 min on 32 vCPUs (Intel Xeon).", "Together these used 11 vCPU-hours."]}}